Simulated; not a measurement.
{"formula": "NaMg(CO3)2", "space_group": "R-3", "property": "relaxed structure and formation energy", "method": {"name": "r²SCAN", "program": "dft", "known_error": "On oxides and halides in our tests, it missed measured formation enthalpies by 0.07 eV per atom and volumes by 1% on average. Its competing phases and elements may have used any of our builds. Put on one zero, their energies agreed within 0.13 meV per atom in nine of ten, but about one magnetic run in fifty ended in another state."}, "notes": ["A learned potential took the relaxation's first steps, and DFT finished it. No distortion of lower symmetry was looked for, except any that an order of spins or orbitals brings, so the crystal may be unstable against one.", "The hull is built from a list of measured and predicted phases of these elements, in the same method. Most of those were relaxed by a learned potential and then loosely by DFT, which in a few left the potential's cell as it was.", "The states at the Fermi level are averaged over about 0.1 eV.", "The formation energy is relative to bcc Na, hcp Mg, graphite and O₂ molecules.", "Our list of phases has no other structure of this formula, so none was compared.", "r²SCAN can give a metal moments that are too large, or that the real one lacks, and can choose the wrong order."], "caution": "Some of these results are doubtful; see the notes after them.", "structure": {"cell": {"a": 4.788, "c": 16.278}, "sites": [["Na", "3a", 0, 0, 0], ["Mg", "3b", 0, 0, 0.5], ["C", "6c", 0, 0, 0.2414], ["O", "18f", 0.0315, 0.2806, 0.242]], "relaxed_in": "r²SCAN", "before_relaxation": {"source": "a calculated one from the Alexandria database", "space_group": "R-3", "cell": {"a": 4.865, "c": 16.663}, "sites": [["Na", "3a", 0, 0, 0], ["Mg", "3b", 0, 0, 0.5], ["C", "6c", 0, 0, 0.2406], ["O", "18f", 0.0351, 0.2806, 0.2413]]}}, "values": {"formation_energy_eV_per_atom": -1.813, "energy_above_hull_meV_per_atom": 68, "cohesive_energy_eV_per_atom": 5.32, "band_gap_eV": 0.0, "states_at_fermi_level_per_eV_per_atom": 0.42, "unenhanced_sommerfeld_coefficient_mJ_per_K2_per_mol_of_atoms": 0.99, "density_g_per_cm3": 2.58, "volume_Å3_per_atom": 10.77, "magnetic_order": "ferromagnetic", "kind_of_order_is_decided_in_this_method": false, "net_moment_μB_per_formula_unit": 1.0, "dimensions_of_bonding": 3, "is_polar": false, "nearest_neighbours_Å": {"C–O": 1.28, "Mg–O": 2.08, "Na–O": 2.4}, "neighbours": {"Na": "6 O at 2.40 Å [NaO₆ octahedron, angles 86 to 94°]", "Mg": "6 O at 2.08 Å [MgO₆ octahedron]", "C": "3 O at 1.28 Å", "O": "1 C at 1.28 Å, 1 Mg at 2.08 Å and 1 Na at 2.40 Å"}, "shortest_distances_of_other_pairs_Å": {"Na–Mg": 3.87}, "lowest_mixture_of_other_formulas": [{"formula": "MgCO3", "space_group": "R-3c", "share_of_atoms": 0.5, "formation_energy_eV_per_atom": -2.211, "structure_is_from": "the Materials Project"}, {"formula": "Na2C2O5", "space_group": "P-1", "share_of_atoms": 0.45, "formation_energy_eV_per_atom": -1.72, "structure_is_from": "our own calculations"}, {"formula": "O2", "space_group": "C2/m", "share_of_atoms": 0.05, "formation_energy_eV_per_atom": -0.028, "structure_is_from": "the Materials Project"}], "energy_above_that_mixture_meV_per_atom": 68}, "notes_on_the_results": {"notes": ["Through its 6 O, Na shares corners with 6 Mg and 6 C. Through its 6 O, Mg shares corners with 6 Na and 6 C. Through its 3 O, C shares corners with 3 Na and 3 Mg.", "The magnetic order is undecided, since a rougher run with opposed spins, which are slight within the atomic spheres, ended near or below parallel spins and wasn't followed up.", "The crystal's carriers and moments are those of holes in its anions' p bands. A functional without exact exchange spreads such holes too far, and so can a hybrid on the same symmetric structure. A real crystal would probably trap them, on single anions or in bonds between two, and not be a magnetic metal."]}, "run_times": {"relaxation_and_ground_state": ["The learned potential PET-MAD, first guess at the structure, which DFT may not use (10 atoms): 12 s on 4 vCPUs (AMD EPYC).", "r²SCAN single point, 6 runs (10 atoms): from 9 s (98 k-points, spin-polarised) to 16 s (245 k-points, spin-polarised, light settings) on 4 vCPUs (Intel Xeon), summing to 70 s.", "r²SCAN single point, 6 runs: from 6 s (20 atoms, 121 k-points, spin-polarised, light settings) to 14 s (10 atoms, 245 k-points, spin-polarised, light settings) on 16 vCPUs (Intel Xeon), summing to 59 s.", "r²SCAN relaxation (10 atoms, 432 k-points, spin-polarised, 6 steps): 13 s on 16 vCPUs (Intel Xeon).", "r²SCAN single point with band energies, 2 runs (10 atoms, 972 k-points, spin-polarised): 16 s (bands at 33 k-points) and 18 s (bands at 332 k-points) on 16 vCPUs (Intel Xeon).", "Together these used 34 vCPU-minutes."]}}